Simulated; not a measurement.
{"formula": "MnTe5", "space_group": "Cmmm", "property": "band gap", "method": {"name": "HSE06, without phonons or spin–orbit coupling", "program": "dft", "known_error": "In our tests HSE06 left no gap in two magnets that are measured to have one of about 1 eV or more."}, "notes": ["The calculation keeps the crystal's symmetry, so it could miss a gap that needs orbitals or charges to order, or atoms to pair.", "The remaining notes are on the crystal's structure and ground state.", "r²SCAN+rVV10 can give a metal moments that are too large, or that the real one lacks, and can choose the wrong order."], "structure": {"cell": {"a": 4.103, "b": 14.652, "c": 6.112}, "sites": [["Mn", "2a", 0, 0, 0], ["Te", "2d", 0, 0, 0.5], ["Te", "4i", 0, 0.3683, 0], ["Te", "4j", 0, 0.3501, 0.5]], "relaxed_in": "r²SCAN+rVV10", "starting_structure": "a calculated one from the Alexandria database"}, "values": {"band_gap_eV": 0.0}, "ground_state": {"method": "r²SCAN+rVV10", "program": "dft", "energy_above_hull_meV_per_atom": 56, "band_gap_eV": 0.0, "band_gap_with_spin_orbit_eV": 0.0, "magnetic_order": "antiferromagnetic"}, "run_times": {"this_property": ["HSE06 single point with band energies, 2 runs (12 atoms, 81 k-points, bands at 14 k-points, spin-polarised): 69 to 81 s each on 32 vCPUs (AMD EPYC).", "PBEsol+U single point, 2 runs (12 atoms, 10 k-points, spin-polarised): 8 to 14 s each on 4 vCPUs.", "PBEsol+U search for the lowest filling of the orbitals (12 atoms, 10 k-points, spin-polarised, light settings): 12 s on 4 vCPUs (Intel Xeon).", "Together these used 82 vCPU-minutes."]}}